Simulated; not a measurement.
{"formula": "IrS2", "space_group": "Pnma", "property": "the gap, split-off energies, and Rashba and valley splittings of an insulator", "method": {"name": "a study of the band edges with spin–orbit coupling, starting from the crystal as relaxed in r²SCAN", "program": "dft", "settings": {"functional": "r2SCAN"}, "run_in": "r²SCAN with spin–orbit coupling", "as_run": ["The DFT code calculated the crystal again in r²SCAN with spin–orbit coupling, self-consistently and with no atom moved."], "in_general": "The DFT code finds the band edges self-consistently with spin–orbit coupling, on the ground state's structure. A Rashba or other linear coefficient is half the slope at which the spins' branches part, from where time reversal joins them. In r²SCAN, split-off energies lie typically 5% under the measurements in Carrier and Wei (arXiv:cond-mat/0403409). One giant Rashba splitting matches Sakano's photoemission (arXiv:1205.3005). The gaps are too narrow. The DFT code gives the levels and spins. Our own scripts take their differences and slopes, and take the crystal field out of a split-off energy by Hopfield's model."}, "notes": ["The DFT code calculated the crystal again in r²SCAN with spin–orbit coupling, self-consistently and with no atom moved.", "The crystal has an inversion, which with time reversal keeps every level twofold, so no band's spins are split."], "values": {"band_gap_with_spin–orbit_coupling_in_r²SCAN_in_eV": 0.62, "split-off_energy_of_the_valence_edge_in_r²SCAN_in_eV": null, "spin_splitting_at_the_valence_edge_in_r²SCAN_in_meV": 0, "linear_coefficient_of_the_valence_edge's_spin_splitting_in_r²SCAN_in_eV_Å": 0, "share_of_Rashba's_pattern_in_the_valence_edge's_spins_in_r²SCAN_in_%": 0, "share_of_the_valence_edge's_spins_on_one_axis_in_r²SCAN_in_%": null, "overall_share_of_the_valence_edge's_spins_on_one_axis_in_r²SCAN_in_%": null, "split-off_energy_of_the_conduction_edge_in_r²SCAN_in_eV": null, "spin_splitting_at_the_conduction_edge_in_r²SCAN_in_meV": 0, "linear_coefficient_of_the_conduction_edge's_spin_splitting_in_r²SCAN_in_eV_Å": 0, "share_of_Rashba's_pattern_in_the_conduction_edge's_spins_in_r²SCAN_in_%": 0, "share_of_the_conduction_edge's_spins_on_one_axis_in_r²SCAN_in_%": null, "overall_share_of_the_conduction_edge's_spins_on_one_axis_in_r²SCAN_in_%": null, "valley_splitting_of_the_valence_edge_in_r²SCAN_in_meV": 0}, "structure": {"cell": {"a": 19.947, "b": 3.58, "c": 5.655}, "sites": [["Ir", "4c", 0.0773, 0.25, 0.0733], ["Ir", "4c", 0.3039, 0.25, 0.0588], ["S", "4c", 0.1236, 0.25, 0.4531], ["S", "4c", 0.2633, 0.25, 0.6793], ["S", "4c", 0.3591, 0.25, 0.4366], ["S", "4c", 0.4914, 0.25, 0.7232]], "relaxed_in": "r²SCAN", "starting_structure": "a measured one from the Crystallography Open Database"}, "notes_on_the_results": {"notes": ["Band gap with the coupling: 0.62 eV, indirect, from a point near k = (0, 0.16, 0.18) to a point near k = (0, 0, 0.1), against 0.63 eV without it. Here k is in the reciprocal axes of the conventional cell.", "Without the coupling, neither edge is a threefold level that lies clear of the other bands, so no split-off energy is given."]}, "run_times": {"this_calculation": ["r²SCAN+SOC single point with band energies (24 atoms, 36 k-points, with a search for the band edges over many further k-points): 21 min on 16 vCPUs (Intel Xeon)."]}}